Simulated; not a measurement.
{"material": "amorphous N₅₀W₃₆Si₁₄", "nominal_atomic_percent": {"N": 50.0, "Si": 14.0, "W": 36.0}, "how_its_cells_were_made": "The learned potential PET-MAD-S 1.6 cooled 6 melts of about 100 atoms (starting temperature 3400 to 4000 K) at 75 to 87 K/ps, with its pressure corrected to DFT's, to 45% of their starting temperature, and then to 300 K in a few ps. VASP, in r²SCAN at one k-point, without spin, then relaxed each glass's atoms and volume at 0 K. Springs keep nitrogen atoms from pairing while a cell is hot, so a real melt might lose that nitrogen as gas. So fast a quench leaves more disorder than a real glass has, and the composition may really crystallise or unmix. A quench can leave far fewer Si–N bonds than a sputtered film has.", "cells": 6, "density": {"method": "The volume that VASP's r²SCAN gave after the learned potential's quench.", "known_error": "Against 31 measured amorphous metals it was 3% high on average, and its root-mean-square error in a change was 9%.", "g_per_cm3": 10.2}, "resistivity": {"method": "Calculated by the Kubo–Greenwood formula, in r²SCAN without spin, by our plane-wave PAW DFT code, at 500 eV on a shifted 3×3×3 mesh. The formula's delta function is broadened to a half-width of 0.1 eV at 1/e of its height. The cells' conductivities are averaged over the axes and then over the cells. The structure is VASP's relaxed one, with no thermal motion, so the temperature enters only by the Fermi function. Spin–orbit coupling, localisation beyond the cell, and a real sample's impurities, voids and surfaces are left out.", "known_error": "Our check covered only alloys that are at least half metal, which this isn't. One paper's six films of Ta, W or Mo, with over half Si and N, came out at 0.4 to 1.1 of their measured values.", "numerical_tests": "In tests on other cells, a 4×4×4 mesh moved seven resistivities by −2 to +7%. In PBEsol, 200 atoms moved three glasses' by about 1%, and raised a better conductor's by 19%. Our own sum on VASP's matrix elements agreed within 3% in three cells, in r²SCAN and PBEsol.", "cautions": ["Some of these results are doubtful; see the notes after them."], "at_300_k_microohm_cm": 865.0, "its_standard_error_over_the_cells": 60.0, "by_cell_microohm_cm": {"1": 813.0, "2": 1020.0, "3": 879.0, "4": 993.0, "5": 645.0, "6": 969.0}, "at_other_broadenings_microohm_cm": {"0.05 eV": 1360.0, "0.2 eV": 680.0, "0.4 eV": 525.0}, "notes_on_the_results": {"cautions": ["In cells 1, 2, 3, 4, 5 and 6, the program found no broadening at which the conductivity is level at 300 K.", "Halving or doubling the broadening changes it by over a fifth, so it isn't converged."]}}, "thermal_conductivity": {"method": "The electrons' part is from the same Kubo–Greenwood sums, in r²SCAN without spin, by our plane-wave PAW DFT code. The vibrations' part is by the harmonic theory of Allen and Feldman, in r²SCAN without spin, by our plane-wave PAW DFT code. That relaxed the atoms of cells 1 and 2 again, and found the force constants by perturbation theory, at 500 eV and Γ with the levels smeared by 0.2 eV. They were interpolated to 4×4×4 wavevectors, and the theory's delta function was given a standard deviation of 1.2 meV. The structure is frozen at every temperature. Anharmonicity and the long free paths of sound waves are left out.", "known_error": "It failed our check on 17 totals from laboratories, with a root-mean-square error of the logarithm of 44%, against 42% for a guess from one resistivity for all. Without one paper's three Fe–Sn films, whose values are indirect, those are 27 and 39%. No alloy so poor in metal was among them. The electrons' part has the resistivity's error. In five non-magnetic glasses the vibrations' part was 0.4 to 0.8 of what the measured total leaves after the Wiedemann–Franz law. Only room temperature was compared.", "cautions": ["Some of these results are doubtful; see the notes after them."], "total_at_300_k_w_per_m_k": 1.35, "electrons_part_at_300_k_w_per_m_k": 0.916, "their_lorenz_number_v2_per_k2": 2.64e-08, "vibrations_part_at_300_k_w_per_m_k": 0.44, "total_by_temperature_w_per_m_k": {"100 K": 0.569, "150 K": 0.778, "200 K": 0.973, "250 K": 1.16, "300 K": 1.35, "400 K": 1.75, "500 K": 2.17, "600 K": 2.63}, "notes_on_the_results": {"cautions": ["Halving or doubling the broadening changes the electrons' part by over a fifth, so it isn't converged."]}}, "thermopower": {"method": "The same Kubo–Greenwood sums, in r²SCAN without spin, by our plane-wave PAW DFT code.", "known_error": "It isn't converged in the mesh or the broadening, and halving or doubling that flipped its sign in about a third of 270 alloys. In three papers' nine glasses, eight of them based on Ca or Ga, its sign was right, and its root-mean-square error was 4 µV/K, against 6 for guessing zero. It didn't follow their changes with composition.", "at_300_k_microvolt_per_k": 8.3, "its_standard_error_over_the_cells": 8.0, "at_other_broadenings_microvolt_per_k": {"0.05 eV": 3.8, "0.2 eV": 0.8}}, "density_of_states": {"method": "Our sums over the same levels, in r²SCAN without spin, by our plane-wave PAW DFT code, each broadened by exp(−x²/s²) with s = 0.15 eV, and counting both spins.", "known_error": "It wasn't checked against measurements. A measured Sommerfeld coefficient is larger than the bare one, by the electrons' coupling to vibrations and spins.", "at_the_fermi_level_per_ev_and_atom": 0.22, "bare_sommerfeld_coefficient_mj_per_k2_and_mole_of_atoms": 0.51, "by_depth_below_the_fermi_level_per_ev_and_atom": {"0.5 eV": 0.31, "1 eV": 0.36, "1.5 eV": 0.36, "2 eV": 0.37, "2.5 eV": 0.41, "3 eV": 0.46, "3.5 eV": 0.5, "4 eV": 0.51, "4.5 eV": 0.54, "5 eV": 0.58, "5.5 eV": 0.58, "6 eV": 0.6, "6.5 eV": 0.58, "7 eV": 0.57, "7.5 eV": 0.52, "8 eV": 0.42}}, "thermodynamics": {"method": "Our harmonic sums over the modes of cells 1 and 2, in r²SCAN without spin, by our plane-wave PAW DFT code, at constant volume and with no part for electrons or spins.", "known_error": "They weren't checked against measurements. They leave out anharmonicity, expansion, the glass transition and the configurational entropy.", "heat_capacity_j_per_g_k": {"100 K": 0.104, "150 K": 0.149, "200 K": 0.186, "250 K": 0.214, "300 K": 0.236, "400 K": 0.265, "500 K": 0.282, "600 K": 0.293}, "vibrational_entropy_at_300_k_j_per_k_and_mole_of_atoms": 19.8, "zero_point_energy_mev_per_atom": 73.4}, "run_times": ["r²SCAN ground state and Kubo–Greenwood sums in our DFT code, 6 runs (100 atoms): 105 to 141 s each on 16 vCPUs (AMD EPYC).", "r²SCAN relaxation, perturbation theory and Allen–Feldman sums in our DFT code, 2 runs (100 atoms): 283 to 447 s each on 16 vCPUs (AMD EPYC)."]}